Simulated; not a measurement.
{"formula": "V2Ru3Pt3", "space_group": "Pmmm", "property": "electric field gradients and quadrupole couplings", "method": {"name": "r²SCAN", "program": "dft", "known_error": "These runs use's own PAW data, which differ from the ground state's."}, "notes": ["The gradients are for atoms at rest. Vzz is the tensor's principal value of largest size. A coupling is the size of eQVzz/h, for the isotope's tabulated quadrupole moment Q (Stone, IAEA, INDC(NDS)-0833, 2021). A site's number counts its element's sites in the structure's order.", "Spin–orbit coupling is left out, which can move the gradients at and beside Pt. In our tests it moved some heavy elements' by next to nothing, and Bi's in Bi₂Se₃ by over half."], "caution": "Some of these results are doubtful; see the notes after them.", "values": {"sites": {"V": {"Vzz_1e21_V_per_m2": 0.87, "asymmetry": 0.76, "isotope": "51V", "quadrupole_coupling_size_MHz": 1.09, "highest_NQR_line_MHz": 0.219}, "Ru1": {"Vzz_1e21_V_per_m2": -2.25, "asymmetry": 0.15, "isotope": "101Ru", "quadrupole_coupling_size_MHz": 25.1, "highest_NQR_line_MHz": 7.48}, "Ru2": {"Vzz_1e21_V_per_m2": -3.45, "asymmetry": 0.19, "isotope": "101Ru", "quadrupole_coupling_size_MHz": 38.3, "highest_NQR_line_MHz": 11.4}, "Ru3": {"Vzz_1e21_V_per_m2": -2.02, "asymmetry": 0.27, "isotope": "101Ru", "quadrupole_coupling_size_MHz": 22.4, "highest_NQR_line_MHz": 6.63}, "Pt1": {"Vzz_1e21_V_per_m2": 8.38, "asymmetry": 0.04, "Vzz_axis": "along c"}, "Pt2": {"Vzz_1e21_V_per_m2": 4.72, "asymmetry": 0.29, "Vzz_axis": "along a"}}}, "structure": {"cell": {"a": 3.81, "b": 3.877, "c": 7.541}, "sites": [["V", "2q", 0, 0, 0.2417], ["Ru", "1b", 0.5, 0, 0], ["Ru", "1d", 0.5, 0, 0.5], ["Ru", "1e", 0, 0.5, 0], ["Pt", "1g", 0, 0.5, 0.5], ["Pt", "2t", 0.5, 0.5, 0.2488]], "relaxed_in": "r²SCAN", "starting_structure": "a calculated one from the Alexandria database"}, "ground_state": {"method": "r²SCAN", "program": "dft", "energy_above_hull_meV_per_atom": 7, "magnetic_order": "none"}, "notes_on_the_results": {"notes": ["By Löwdin's projections in the DFT code, Pt1's d orbitals hold 8.84 electrons, and dxy + dx²−y² − (dxz + dyz)/2 − dz² is 0.00, with z along the axis of Vzz; Pt2's d orbitals hold 8.80 electrons, and dxy + dx²−y² − (dxz + dyz)/2 − dz² is 0.00, with z along the axis of Vzz. These counts move charge from anions to cations, so they compare only between sites with like neighbours, and to about 0.03 electron. A positive imbalance makes Vzz more positive, but uneven p orbitals, which aren't counted, often outweigh it.", "The gradient at Pt1 and Pt2 is what is left of large parts that cancel.", "At V, Ru1, Ru2 and Ru3, a coarser mesh of k-points may change the gradient by up to a quarter, or by 0.04 × 10²¹ V/m² where it is small.", "We haven't compared a gradient at Pt1 and Pt2 with measurement, so the known error doesn't cover it."]}, "run_times": {"this_property": ["r²SCAN single point with electric field gradients (8 atoms, 3,564 k-points): 98 s on 4 vCPUs (Intel Xeon).", "r²SCAN single point with electric field gradients on a coarser k-mesh as a check (8 atoms, 1,584 k-points): 76 s on 4 vCPUs (Intel Xeon).", "r²SCAN single point (8 atoms, 800 k-points): 48 s on 4 vCPUs (AMD EPYC).", "Together these used 15 vCPU-minutes."]}}